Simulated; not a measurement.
{"formula": "MoCrCo", "space_group": "Imma", "property": "magnetic moments under pressure", "method": {"name": "r²SCAN, from cells of slightly less and more volume with the shape and atoms relaxed, at 0 K", "program": "dft", "known_error": "In our tests of r²SCAN on three strongly magnetic metals, the net moment's fall with pressure was within 12% of the measured one in two of them, but three times too small in YFe₂, and in 29 crystals whose d ln m/d ln V was 1 or more, another meta-GGA found no magnetic order in half, and typically differed by a factor of two in the rest."}, "notes": ["The remaining notes are on the crystal's structure and ground state.", "r²SCAN puts the magnetic metals Cr, Fe and Co too low in energy beside many of their compounds, so one that has been made can seem unstable, most of all where that element is among its competing phases.", "r²SCAN can give a metal moments that are too large, or that the real one lacks, and can choose the wrong order."], "caution": "Some of these results are doubtful; see the notes after them.", "structure": {"cell": {"a": 4.615, "b": 4.839, "c": 6.707}, "sites": [["Mo", "4e", 0, 0.25, 0.6253], ["Cr", "4c", 0.25, 0.25, 0.25], ["Co", "4a", 0, 0, 0]], "relaxed_in": "r²SCAN", "starting_structure": "a calculated one from the Alexandria database"}, "values": {"log_moment_slope_with_log_volume": 7.77, "hydrostatic_bulk_modulus_GPa": 222}, "ground_state": {"method": "r²SCAN", "program": "dft", "energy_above_hull_meV_per_atom": 171, "magnetic_order": "antiferromagnetic"}, "notes_on_the_results": {"notes": ["With 2% less and more volume (steps of 0.02 in ln V), and the shape and atoms relaxed, in the same magnetic order, the pressure changes by +4.74 and −4.15 GPa, which is a bulk modulus of 222 GPa. Each 1% of volume changes a by 0.33%, b by 0.35% and c by 0.32%.", "The integral of the spin density's size, which is 0.78 μB per atom, changes by −16.59% when squeezed and by +14.49% when stretched, so d ln m/d ln V is 7.77.", "Its elastic constants didn't settle whether the structure is mechanically stable, and these results are for it with its symmetry kept.", "The remaining notes are on the crystal's structure and ground state.", "In its magnetic order, a distortion strains the crystal by up to 0.3%, which is averaged out in the structure that is given."]}, "run_times": {"this_property": ["r²SCAN relaxation in a fixed cell, 9 runs (6 atoms, 1,210 k-points, spin-polarised): from 27 s (1 step) to 1.7 min (3 steps) on 16 vCPUs, summing to 9.1 min."]}}